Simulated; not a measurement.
{"formula": "FeAl", "space_group": "P4/mmm", "property": "the elastic constants, and the bulk, shear and Young's moduli", "method": {"name": "small strains, starting from the crystal as relaxed in revPBE", "program": "our DFT code", "run_in": "revPBE", "as_run": ["Our DFT code strained the relaxed crystal, in revPBE."], "by_quantity": ["elastic constant C₁₁, elastic constant C₁₂, elastic constant C₁₃, elastic constant C₃₃, elastic constant C₄₄, elastic constant C₆₆: revPBE; in the listed cell's axes, as a mean over any domains of the calculated P4/mmm structure"], "in_general": "The cell is strained slightly along each independent direction, its atoms are relaxed, and the elastic constants are read from the stresses, in the ground state's own method and magnetic order. The moduli are Hill's means for a dense polycrystal at 0 K. They say how a perfect crystal gives at first, and nothing of when it yields or breaks. Our DFT code, VASP or ABINIT gives the forces and stresses, and our own scripts fit the constants to them. Outside our DFT code they also relax the atoms, and they correct VASP's stress for its cutoff."}, "notes": ["Our DFT code strained the relaxed crystal, in revPBE."], "structure": {"cell": {"a": 2.972, "c": 2.779}, "sites": [["Fe", "1a", 0, 0, 0], ["Al", "1d", 0.5, 0.5, 0.5]], "relaxed_in": "revPBE", "starting_structure": "a measured one from the Crystallography Open Database"}, "values": {"bulk_modulus_in_GPa": 140, "shear_modulus_in_GPa": 96, "Young's_modulus_in_GPa": 234}, "notes_on_the_results": {"notes": ["Elastic constants in GPa (atoms relaxed under strains of about 2%, x along a and y in the plane of a and b): C₁₁ = 205, C₁₂ = 108, C₁₃ = 90.9, C₃₃ = 276, C₄₄ = 124, C₆₆ = 135.", "A polycrystal, by Hill's mean: bulk modulus 140 GPa, shear modulus 96.1 GPa, Young's modulus 234 GPa, Poisson's ratio 0.22."]}, "run_times": {"this_calculation": ["Our DFT code, revPBE relaxation in a fixed cell for the elastic constants, 5 runs (4 atoms, 8,424 k-points, spin-polarised, 1 step): 5 to 14 s each on 16 vCPUs (AMD EPYC), summing to 46 s."]}}